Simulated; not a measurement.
{"formula": "Ba2PtBiN", "space_group": "P4/mmm", "property": "band gap", "method": {"name": "HSE06, without phonons or spin–orbit coupling, but for the values that name the coupling", "program": "dft", "known_error": "In our tests HSE06 closed several narrow gaps, of up to 0.3 eV, and an optical one of 0.75 eV. A zero can also be false where the real crystal has a lower symmetry."}, "notes": ["The calculation keeps the crystal's symmetry, so it could miss a gap that needs orbitals or charges to order, or atoms to pair."], "structure": {"cell": {"a": 6.078, "c": 3.779}, "sites": [["Ba", "2e", 0, 0.5, 0.5], ["Pt", "1a", 0, 0, 0], ["Bi", "1c", 0.5, 0.5, 0], ["N", "1b", 0, 0, 0.5]], "relaxed_in": "r²SCAN+rVV10", "starting_structure": "a calculated one from the Alexandria database"}, "values": {"band_gap_eV": 0.0, "band_gap_with_spin_orbit_eV": 0.0}, "ground_state": {"method": "r²SCAN+rVV10", "program": "dft", "energy_above_hull_meV_per_atom": 47, "band_gap_eV": 0.0, "band_gap_with_spin_orbit_eV": 0.0, "magnetic_order": "none"}, "notes_on_the_results": {"notes": ["When HSE06 is made self-consistent with spin–orbit coupling, there is still no gap."]}, "run_times": {"this_property": ["HSE06 single point with band energies (5 atoms, 175 k-points, bands at 10 k-points): 14 s on 16 vCPUs (AMD EPYC).", "HSE06 single point (5 atoms, 175 k-points): 11 s on 16 vCPUs (AMD EPYC).", "r²SCAN+SOC single point with band energies (5 atoms, 192 k-points, with a search for the band edges over many further k-points): 12 s on 16 vCPUs (AMD EPYC).", "HSE06+SOC single point with band energies (5 atoms, 175 k-points, bands at 5 k-points): 1.8 min on 16 vCPUs (AMD EPYC).", "r²SCAN single point, 2 runs (5 atoms): 6 s (72 k-points) and 12 s (576 k-points) on 4 vCPUs (AMD EPYC).", "r²SCAN single point with band energies (5 atoms, 350 k-points, bands at 168 k-points): 13 s on 4 vCPUs (AMD EPYC).", "Together these used 40 vCPU-minutes."]}}